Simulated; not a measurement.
{"formula": "Ni(UO2)2(AsO4)2·12H2O", "space_group": "P-1", "property": "refractive index and optical absorption", "method": {"name": "r²SCAN+U+rVV10 by independent particles, moved to HSE06's gap, without excitons, local fields, phonons or spin–orbit coupling", "program": "dft", "known_error": "We have no test on magnets, and in our tests on 54 other crystals with direct gaps over 1.2 eV, it missed the refractive index measured below the gap by 3% on average."}, "notes": ["Spin–orbit coupling, which is left out, narrows the band gap by an estimated 0.15 eV, and may move the onsets by as much.", "The onsets share the error of HSE06's gap. In our tests on 44 magnetic insulators of 3d metals, HSE06 missed the measured gap, mostly an edge of absorption, by 0.7 eV on average, and was usually too wide.", "Coordinates of k are in the reciprocal axes of the conventional cell.", "The remaining notes are on the crystal's structure and ground state.", "In our tests on oxides of divalent Mn or Ni, the gap in r²SCAN with a U was mostly too narrow, by up to 1.8 eV.", "With spin–orbit coupling a gap in r²SCAN+U+rVV10 is usually too narrow, so it needn't be nearer the real one than the gap without.", "r²SCAN+U+rVV10 can choose the wrong magnetic order, or give one to a crystal that really has none."], "caution": "Some of these results are doubtful; see the notes after them.", "structure": {"cell": {"a": 7.046, "b": 7.05, "c": 11.045, "alpha": 82.41, "beta": 81.6, "gamma": 89.02}, "sites": [["Ni", "1a", 0, 0, 0], ["U", "2i", 0.2296, 0.7284, 0.5813], ["H", "2i", 0.0705, 0.7422, 0.1822], ["H", "2i", 0.0574, 0.1061, 0.7472], ["H", "2i", 0.1754, 0.4521, 0.2682], ["H", "2i", 0.1886, 0.4449, 0.1278], ["H", "2i", 0.183, 0.7415, 0.8981], ["H", "2i", 0.272, 0.1448, 0.0944], ["H", "2i", 0.2697, 0.2524, 0.9608], ["H", "2i", 0.346, 0.8717, 0.9123], ["H", "2i", 0.3831, 0.3446, 0.7535], ["H", "2i", 0.4433, 0.6198, 0.1769], ["H", "2i", 0.4342, 0.0994, 0.2619], ["H", "2i", 0.4659, 0.9187, 0.1907], ["As", "2i", 0.2563, 0.2451, 0.5025], ["O", "2i", 0.0184, 0.15, 0.827], ["O", "2i", 0.0897, 0.3267, 0.4132], ["O", "2i", 0.1832, 0.6847, 0.7468], ["O", "2i", 0.1852, 0.2075, 0.0384], ["O", "2i", 0.1751, 0.0458, 0.5962], ["O", "2i", 0.2151, 0.5271, 0.1875], ["O", "2i", 0.2226, 0.8191, 0.9568], ["O", "2i", 0.2983, 0.4095, 0.593], ["O", "2i", 0.2701, 0.7676, 0.4164], ["O", "2i", 0.4415, 0.0581, 0.1804], ["O", "2i", 0.4398, 0.303, 0.8278], ["O", "2i", 0.4563, 0.2042, 0.4057]], "relaxed_in": "r²SCAN+U+rVV10 (U = 2.4 eV on Ni)", "starting_structure": "a calculated one from the Materials Project"}, "values": {"refractive_index_at_long_wavelengths": 1.6, "electronic_permittivity": 2.56, "refractive_index_at_589_nm": 1.62, "refractive_index_at_589_nm_by_polarisation": {"at 18° from a": 1.59, "at 17° from b": 1.59, "nearly perpendicular to the ab plane": 1.67}, "birefringence_at_long_wavelengths": 0.083, "birefringence_at_589_nm": 0.082, "abbe_number": 50, "onset_of_direct_absorption_at_1_per_μm_eV": 5.14, "onset_above_band_gap_eV": 0.92, "onset_of_direct_absorption_at_10_per_μm_eV": 5.67, "direct_absorption_at_589_nm_per_μm": 0, "efficiency_of_an_ideal_solar_cell_0.5_μm_thick_by_direct_absorption_percent": 0.0}, "ground_state": {"method": "r²SCAN+U+rVV10", "program": "dft", "energy_above_hull_meV_per_atom": 0, "magnetic_order": "ferromagnetic", "kind_of_order_is_decided_in_this_method": false}, "notes_on_the_results": {"notes": ["Every transition is moved up by 1.82 eV, which makes the least direct gap 4.22 eV, as in HSE06. That is also its band gap.", "The transition across r²SCAN+U+rVV10's least direct gap, at the zone-boundary point k = (0, 0, 0.5), is forbidden or nearly so: its Kane energy 2|p|²/m is under 0.01 eV. No transition at that point up to 3.0 eV higher has a mean Kane energy of 1 eV.", "Direct absorption that is under 1 per μm, but can still matter in a thick piece, begins at the least direct gap of 4.22 eV.", "Some polarisation reaches 1 per μm at 4.82 eV, but from 4.87 to 5.12 eV none does, and only at 5.17 eV do they all. The first polarisation lies at 42° from c and the last at 19° from c, 49° apart. In between, the strongest absorption falls back to 0.27 per μm, at 4.98 eV.", "Up to 11 eV, the mean ε₂, smoothed, has peaks of 1.0 at 5.9 eV, 0.61 at 7.1 eV, 0.78 at 7.6 eV and 2.4 at 9.3 eV.", "In a magnet one shift for all transitions is crude, and those within an ion's own shell, which colour many such crystals, are missing. Local fields would lower the index and the absorption most for light polarised perpendicular to its layers. In our tests on four layered semiconductors, that index less the one within the layers was 0.2 to 0.6 too high, so a large birefringence may be half the real one, and a small one many times too small or of the wrong sign. If p, d or f levels of uranium form a band edge, spin–orbit coupling mixes them, which can brighten a weak or forbidden transition, though not one that parity forbids, and can shrink the spread between polarisations. r²SCAN+U+rVV10 misplaces the f levels of uranium, so the transitions from or to them are unreliable.", "A weaker band lies below the main absorption, and the onset at 1 per μm may be either's.", "A uranyl group also absorbs light from about 2.5 eV (Skrodzki et al., 2018, Sci. Rep. 8, 11629), by an excitation within the group, which a band gap leaves out.", "The remaining notes are on the crystal's structure and ground state.", "The magnetic order is undecided, since the lowest states are too close to rank with confidence. The spins lie 7.0 Å or more apart and hardly couple, so they would be paramagnetic at all but the lowest temperatures."]}, "run_times": {"this_property": ["HSE06 single point with band energies (53 atoms, 18 k-points, bands at 6 k-points, spin-polarised): 8.5 min on 32 vCPUs (AMD EPYC).", "r²SCAN+U+rVV10 single point with independent-particle optics, 2 runs (53 atoms, 90 k-points, spin-polarised): 3.8 min (1 k-point for the optics, 98 empty bands) and 95 min (159 empty bands) on 16 vCPUs (AMD EPYC).", "Together these used 31 vCPU-hours."]}}